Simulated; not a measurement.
{"formula": "LiCl2F8", "space_group": "C2/c", "property": "electric field gradients and quadrupole couplings", "method": {"name": "r²SCAN+rVV10", "program": "dft", "known_error": "In our tests on 74 crystals, none a known magnet or with a U, 83 quadrupole couplings lay typically 10% from the measured ones, but small ones can be far off, and in four salts with nearly degenerate d orbitals Fe's Mössbauer splittings were mostly 1.6 to 3 times too large."}, "notes": ["The gradients are for atoms at rest. Vzz is the tensor's principal value of largest size. A coupling is the size of eQVzz/h, for the isotope's tabulated quadrupole moment Q (Stone, IAEA, INDC(NDS)-0833, 2021). A site's number counts its element's sites in the structure's order.", "The gradients are those of the magnetic state, whose order, uneven filling of the orbitals or slight distortion can give a site a gradient or an asymmetry that the structure's symmetry forbids. Where it makes a site's atoms differ, the largest is given. An NQR line leaves out the hyperfine field of that order, which would split it.", "The remaining notes are on the crystal's structure and ground state.", "Without a U, r²SCAN+rVV10 can turn an insulating oxide or halide with moments into a metal.", "r²SCAN+rVV10 can give a metal moments that are too large, or that the real one lacks, and can choose the wrong order."], "caution": "Some of these results are doubtful; see the notes after them.", "structure": {"cell": {"a": 12.478, "b": 5.284, "c": 10.463, "beta": 123.81}, "sites": [["Li", "4e", 0, 0.0309, 0.25], ["Cl", "8f", 0.1343, 0.1926, 0.105], ["F", "8f", 0.1051, 0.3472, 0.2314], ["F", "8f", 0.1101, 0.108, 0.6789], ["F", "8f", 0.1358, 0.4702, 0.0281], ["F", "8f", 0.1463, 0.0211, 0.9647]], "relaxed_in": "r²SCAN+rVV10", "starting_structure": "a calculated one from the Alexandria database"}, "values": {"sites": {"Li": {"Vzz_1e21_V_per_m2": 0.09, "asymmetry": 0.63, "isotope": "7Li", "quadrupole_coupling_size_MHz": 0.089, "highest_NQR_line_MHz": 0.047}, "Cl": {"Vzz_1e21_V_per_m2": -60.8, "asymmetry": 0.02, "Vzz_axis": "at 87° to its shortest bond (to F)", "isotope": "35Cl", "quadrupole_coupling_size_MHz": 120, "highest_NQR_line_MHz": 60.1}, "F1": {"Vzz_1e21_V_per_m2": 24.7, "asymmetry": 0.11}, "F2": {"Vzz_1e21_V_per_m2": 17.1, "asymmetry": 0.23}, "F3": {"Vzz_1e21_V_per_m2": 28.3, "asymmetry": 0.05}, "F4": {"Vzz_1e21_V_per_m2": 22.0, "asymmetry": 0.11}}}, "ground_state": {"method": "r²SCAN+rVV10", "program": "dft", "energy_above_hull_meV_per_atom": 91, "magnetic_order": "ferromagnetic", "kind_of_order_is_decided_in_this_method": false}, "notes_on_the_results": {"notes": ["Among the atoms of Cl, Vzz lies along 2 different directions.", "By Löwdin's projections, Cl's p orbital along the axis of Vzz holds 1.78 electrons, and the two across it 0.91 each on average. These counts move charge from anions to cations, so they compare only between sites with like neighbours, and to about 0.03 electron. In our tests such counts followed large changes of a gradient, but not always those of about 10%.", "At Li, F1, F2, F3 and F4, a coarser mesh of k-points may change the gradient by up to a quarter, or by 0.04 × 10²¹ V/m² where it is small.", "The remaining notes are on the crystal's structure and ground state.", "The crystal's relaxation moved far from the starting structure.", "Started from a learned potential's guess instead, DFT relaxes the crystal into another form, with space group C2/m and 12.70 Å³ per atom, which is 23 meV per atom lower, and which the energy above the hull doesn't count.", "The magnetic order is undecided, since a rougher run with opposed spins, which are slight within the atomic spheres, ended near or below parallel spins and wasn't followed up.", "The ground state's Fermi level lies about 0.4 eV below a gap of about 3.7 eV, with 2 holes between them for every 22 atoms."]}, "run_times": {"this_property": ["r²SCAN+rVV10 single point with electric field gradients, 2 runs (22 atoms, spin-polarised): 72 s (320 k-points) and 1.9 min (720 k-points) on 16 vCPUs (Intel Xeon).", "r²SCAN+rVV10 single point (22 atoms, 320 k-points, spin-polarised): 1.9 min on 16 vCPUs (Intel Xeon).", "Together these used 80 vCPU-minutes."]}}